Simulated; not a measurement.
{"formula": "FeNi2Ga3", "space_group": "P4/mmm", "property": "magnetic ground state among collinear orders", "method": {"name": "r²SCAN", "program": "dft", "known_error": "On metals of V to Ni other than oxides and halides in our tests, it told rightly whether a magnet has a net moment or is an antiferromagnet in 82 of 96, made strong magnets' net moments 14% too large on average, and gave moments to 13 of 22 that have no magnetic order. Its competing phases and elements may have used any of our builds. Put on one zero, their energies agreed within 0.13 meV per atom in nine of ten, but about one magnetic run in fifty ended in another state."}, "notes": ["The moments are spins alone, and a site's is that within a sphere whose radius is about 0.4 of its atom's shortest bond.", "r²SCAN puts the magnetic metals Cr, Fe and Co too low in energy beside many of their compounds, so one that has been made can seem unstable, most of all where that element is among its competing phases.", "Plain r²SCAN's moments in the antiferromagnetic metals that we tested were about right where the measured ones are large, but 1 to 2 μB too high where those are about 2 μB or less. Plain r²SCAN also gives moments, small or large, to many metals that have no magnetic order."], "caution": "Some of these results are doubtful; see the notes after them.", "structure": {"cell": {"a": 2.825, "c": 9.237}, "sites": [["Fe", "1a", 0, 0, 0], ["Ni", "2g", 0, 0, 0.3392], ["Ga", "1d", 0.5, 0.5, 0.5], ["Ga", "2h", 0.5, 0.5, 0.1783]], "relaxed_in": "r²SCAN", "starting_structure": "a calculated one from the Alexandria database"}, "values": {"magnetic_order": "antiferromagnetic", "kind_of_order_is_decided_in_this_method": false, "net_moment_μB_per_formula_unit": 0.0, "site_moments_μB": {"Fe": [2.58, -2.58], "Ni": [0.04, -0.04]}, "list_of_orders": [{"order": "the ground state's order (spins opposed in half of the Fe–Fe pairs at 2.83 Å and none at 9.24 Å)", "energy_meV_per_magnetic_atom": -31}, {"order": "spins opposed in half of the Fe–Fe pairs at 2.83 Å and all at 9.24 Å", "energy_meV_per_magnetic_atom": -19.3}, {"order": "spins opposed in none of the Fe–Fe pairs at 2.83 Å and all at 9.24 Å", "energy_meV_per_magnetic_atom": -13.9}, {"order": "parallel spins", "energy_meV_per_magnetic_atom": 0}, {"order": "spins opposed in all of the Fe–Fe pairs at 2.83 Å and none at 9.24 Å", "energy_meV_per_magnetic_atom": 75}]}, "ground_state": {"method": "r²SCAN", "program": "dft", "energy_above_hull_meV_per_atom": 112}, "notes_on_the_results": {"notes": ["By their coarse meshes of k-points, the list's energies can be several meV off.", "The magnetic order is undecided, since the lowest states are too close to rank with confidence. One of them has a net moment of 2.5 μB per formula unit, and the values are for another. Spins are opposed in half of the Fe–Fe pairs at 2.83 Å and in all at 4.00 Å. The spins form alternating (100) layers, 2.8 Å apart.", "This is the lowest state found from 19 collinear starts. The list's distances and energies, per Fe, are from rougher runs with fewer k-points, on one structure close to the final one. With the two compared states relaxed and with the full k-points, this state lies 2.0 meV per Fe below parallel spins.", "In its magnetic order, a distortion strains the crystal by up to 3.0%, which is averaged out in the structure that is given."]}}